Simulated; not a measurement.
{"formula": "BaSrRh2N2", "space_group": "P-4m2", "property": "band gap", "method": {"name": "HSE06, without phonons or spin–orbit coupling", "program": "dft", "known_error": "In our tests HSE06 closed several narrow gaps, of up to 0.3 eV, and an optical one of 0.75 eV. A zero can also be false where the real crystal has a lower symmetry."}, "notes": ["The calculation keeps the crystal's symmetry, so it could miss a gap that needs orbitals or charges to order, or atoms to pair."], "structure": {"cell": {"a": 3.781, "c": 8.177}, "sites": [["Ba", "1a", 0, 0, 0], ["Sr", "1d", 0, 0, 0.5], ["Rh", "2f", 0.5, 0.5, 0.2664], ["N", "2g", 0, 0.5, 0.2654]], "relaxed_in": "r²SCAN", "starting_structure": "a calculated one from the Open Quantum Materials Database"}, "values": {"band_gap_eV": 0.0}, "ground_state": {"method": "r²SCAN", "program": "dft", "energy_above_hull_meV_per_atom": 15, "band_gap_eV": 0.0, "magnetic_order": "none"}, "run_times": {"this_property": ["HSE06 single point with band energies (6 atoms, 128 k-points, bands at 1 k-point): 14 s on 16 vCPUs (AMD EPYC).", "HSE06 single point (6 atoms, 128 k-points): 10 s on 16 vCPUs (AMD EPYC).", "Together these used 6.4 vCPU-minutes."]}}